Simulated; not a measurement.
{"formula": "Ca2Pt2Bi", "space_group": "C2/c", "property": "plasma frequency and Fermi velocity", "method": {"name": "r²SCAN", "program": "The DFT code and BoltzTraP2 26.3.1", "known_error": "In our tests on 28 metals, its plasma frequencies missed the measured ones by 13% in the median and were mostly too high, most of all in the magnets Fe and FeSn, at 1.7 and 2.6 times the measured."}, "notes": ["BoltzTraP2 interpolated the bands from 1800 irreducible k-points. The sums over the Fermi surface are at 300 K, without spin–orbit coupling. The plasma frequency is Drude's, unscreened. All electrons are taken to have one mean free path λ, which isn't calculated. Correlations that make electrons heavier are left out."], "structure": {"cell": {"a": 10.091, "b": 5.65, "c": 8.387, "beta": 104.33}, "sites": [["Ca", "8f", 0.151, 0.1565, 0.1519], ["Pt", "8f", 0.137, 0.3707, 0.4883], ["Bi", "4e", 0, 0.6836, 0.25]], "relaxed_in": "r²SCAN", "starting_structure": "a calculated one from the Alexandria database"}, "values": {"plasma_frequency_eV": 3.09, "rms_fermi_velocity_1e5_m_per_s": 4.59, "resistivity_times_mean_free_path_1e-16_ohm_m2": 25.1, "lowest_plasma_frequency_eV": 2.18, "highest_plasma_frequency_eV": 4.01, "resistivity_times_mean_free_path_along_best_axis_1e-16_ohm_m2": 15.9, "resistivity_times_mean_free_path_along_worst_axis_1e-16_ohm_m2": 45.5}, "ground_state": {"method": "r²SCAN", "program": "dft", "energy_above_hull_meV_per_atom": 58, "magnetic_order": "none"}, "notes_on_the_results": {"notes": ["The plasma frequency is 4.01 eV at 3° from the normal to the ab plane, 2.80 along b and 2.18 at 3° from a, with a root mean square of 3.09. On their own k-mesh, these sums have 0.40 states per eV and atom at the Fermi level.", "The resistivity times λ is 15.9 × 10⁻¹⁶ Ω m² normal to the ab plane, 28.7 along b and 45.5 along a, with a harmonic mean of 25.1."]}, "run_times": {"this_property": ["r²SCAN single point with band energies, 8 runs (10 atoms, 200 k-points): from 12 s (bands at 93 k-points) to 52 s (bands at 900 k-points) on 16 vCPUs (AMD EPYC), summing to 3.5 min.", "BoltzTraP2, band interpolation and Boltzmann transport, 4 runs (10 atoms, 4 bands): from 3 s (93 irreducible k-points) to 15 s (1,800 irreducible k-points) on 4 vCPUs (AMD EPYC), summing to 26 s.", "Together these used 58 vCPU-minutes."]}}